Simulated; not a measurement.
{"formula": "C6H16Cl2CuN8O2S2", "space_group": "P2_1/c", "property": "relaxed structure and formation energy", "method": {"name": "r²SCAN+rVV10", "program": "dft", "known_error": "On molecular and organic crystals with hydrogen in our tests, none with a Hubbard U, it put 14 formation energies 0.1 eV per atom below their measured enthalpies, and made volumes 5% too small, on average. Its competing phases and elements may have used any of our builds. Put on one zero, their energies agreed within 0.13 meV per atom in nine of ten, but about one magnetic run in fifty ended in another state."}, "notes": ["The hull is built from a list of measured and predicted phases of these elements, in the same method. Most of those were relaxed by a learned potential and then loosely by DFT, which in a few left the potential's cell as it was.", "In our tests the cohesive energies of 22 transition metals missed by 0.4 eV per atom on average, and a compound carries its elements' errors in proportion.", "The formation energy leaves out zero-point energy, which matters with so much hydrogen, and in our tests those of compounds rich in N–H bonds lay 0.06 to 0.19 eV per atom below their measured enthalpies.", "The cohesive energy is relative to free atoms, and not to free molecules.", "An organic compound can lie far above the hull and still keep, since its bonds change only over high barriers.", "The groups are judged by their atoms' distances, and leave out bonds to metals.", "A label such as C1 counts that element's sites, in the structure's order.", "The formation energy is relative to fcc Cu, graphite, O₂ molecules, N₂ molecules, H₂ molecules, orthorhombic S₈ and Cl₂ molecules.", "Our list of phases has no other structure of this formula, so none was compared.", "Without a U, the gap in r²SCAN+rVV10 of a compound with moments on an open d shell can be several times too narrow.", "r²SCAN+rVV10 can choose the wrong magnetic order, or give one to a crystal that really has none."], "caution": "Some of these results are doubtful; see the notes after them.", "structure": {"cell": {"a": 9.289, "b": 9.827, "c": 8.315, "beta": 92.2}, "sites": [["Cu", "2a", 0, 0, 0], ["C", "4e", 0.2974, 0.0866, 0.9488], ["C", "4e", 0.3043, 0.0726, 0.5122], ["C", "4e", 0.3324, 0.09, 0.6859], ["O", "4e", 0.354, 0.6971, 0.3773], ["N", "4e", 0.0899, 0.0241, 0.7815], ["N", "4e", 0.2324, 0.0696, 0.8005], ["N", "4e", 0.4318, 0.1226, 0.9185], ["N", "4e", 0.4548, 0.1241, 0.7571], ["H", "4e", 0.0329, 0.0952, 0.7128], ["H", "4e", 0.0891, 0.566, 0.2162], ["H", "4e", 0.2155, 0.138, 0.4702], ["H", "4e", 0.2714, 0.5322, 0.9863], ["H", "4e", 0.2631, 0.7282, 0.4212], ["H", "4e", 0.401, 0.0962, 0.4479], ["H", "4e", 0.3959, 0.7258, 0.8212], ["H", "4e", 0.5171, 0.1492, 1], ["S", "4e", 0.2187, 0.0589, 0.1248], ["Cl", "4e", 0.0613, 0.7131, 0.012]], "relaxed_in": "r²SCAN+rVV10", "before_relaxation": {"source": "a measured one from the Crystallography Open Database", "space_group": "P2_1/c", "cell": {"a": 9.461, "b": 10.001, "c": 8.404, "beta": 93.03}, "sites": [["Cu", "2a", 0, 0, 0], ["C", "4e", 0.2926, 0.0837, 0.9476], ["C", "4e", 0.2948, 0.0711, 0.5145], ["C", "4e", 0.3249, 0.0875, 0.6879], ["O", "4e", 0.3586, 0.7031, 0.3851], ["N", "4e", 0.0861, 0.0225, 0.7826], ["N", "4e", 0.2281, 0.0656, 0.8012], ["N", "4e", 0.4234, 0.1206, 0.9177], ["N", "4e", 0.4449, 0.1224, 0.7574], ["H", "4e", 0.0353, 0.0828, 0.7242], ["H", "4e", 0.0823, 0.5559, 0.2301], ["H", "4e", 0.2206, 0.1313, 0.4793], ["H", "4e", 0.2657, 0.5192, 0.9923], ["H", "4e", 0.2805, 0.722, 0.421], ["H", "4e", 0.3786, 0.0907, 0.4592], ["H", "4e", 0.393, 0.737, 0.835], ["H", "4e", 0.4872, 0.1409, 0.9903], ["S", "4e", 0.2171, 0.0582, 0.1223], ["Cl", "4e", 0.063, 0.7163, 0.0133]]}}, "values": {"formation_energy_eV_per_atom": -0.285, "energy_above_hull_meV_per_atom": 212, "cohesive_energy_eV_per_atom": 4.08, "band_gap_eV": 1.28, "gap_is_direct": false, "least_direct_gap_eV": 1.32, "density_g_per_cm3": 1.89, "volume_Å3_per_atom": 10.25, "magnetic_order": "ferromagnetic", "kind_of_order_is_decided_in_this_method": false, "net_moment_μB_per_formula_unit": 1.0, "covalent_groups_of_non_metals_per_formula_unit": {"C3H6N4S": 2, "H2O": 2}, "dimensions_of_bonding": 0, "is_polar": false, "nearest_neighbours_Å": {"O–H": 0.98, "N–H": 1.04, "C–H": 1.09, "C–N": 1.31, "C–S": 1.68, "Cu–N": 2.04, "H–Cl": 2.13}, "neighbours": {"Cu": "2 N at 2.04 Å (180° apart), 2 S at 2.32 Å and 2 Cl at 2.88 Å [CuN₂S₂Cl₂ octahedron, uneven bonds, angles 87 to 93°; 2 more N at 2.86 Å]", "C1": "2 N at 1.33 and 1.36 Å (104° apart) and 1 S at 1.68 Å", "C2": "3 H at 1.09 Å and 1 C at 1.47 Å", "C3": "2 N at 1.31 and 1.37 Å and 1 C at 1.47 Å", "O": "2 H at 0.98 Å (107° apart)", "N1": "2 H at 1.04 Å (107° apart), 1 N at 1.40 Å and 1 Cu at 2.04 Å (N–N–Cu 111°)", "N2": "2 C at 1.36 and 1.37 Å and 1 N at 1.40 Å", "N3": "1 H at 1.06 Å, 1 C at 1.33 Å and 1 N at 1.37 Å (C–N–N 112°)", "N4": "1 C at 1.31 Å and 1 N at 1.37 Å (C–N–N 106°)", "H1": "1 N at 1.04 Å, facing 1 Cl at 2.34 Å (N–H···Cl 160°)", "H2": "1 N at 1.04 Å, facing 1 Cl at 2.24 Å (N–H···Cl 161°)", "H3, H4 and H6": "1 C at 1.09 Å", "H5": "1 O at 0.98 Å, facing 1 Cl at 2.13 Å (O–H···Cl 177°)", "H7": "1 O at 0.98 Å, facing 1 N at 1.85 Å (O–H···N 155°)", "H8": "1 N at 1.06 Å, facing 1 O at 1.61 Å (N–H···O 177°)", "S": "1 C at 1.68 Å and 1 Cu at 2.32 Å (C–S–Cu 93°)", "Cl": "1 H at 2.13 Å (bonded to another atom) and 1 Cu at 2.88 Å"}, "shortest_distances_of_other_pairs_Å": {"Cu–C": 2.94}, "lowest_mixture_of_other_formulas": [{"formula": "NH4Cl", "space_group": "P-43m", "share_of_atoms": 0.324, "formation_energy_eV_per_atom": -0.706, "structure_is_from": "the Materials Project"}, {"formula": "NH4CH2O2N", "space_group": "Ibam", "share_of_atoms": 0.297, "formation_energy_eV_per_atom": -0.731, "structure_is_from": "the Materials Project"}, {"formula": "C3H6N6", "space_group": "P2_1/c", "share_of_atoms": 0.135, "formation_energy_eV_per_atom": -0.23}, {"formula": "C", "share_of_atoms": 0.108}, {"formula": "CuS2", "space_group": "Pnnm", "share_of_atoms": 0.081, "formation_energy_eV_per_atom": -0.214, "structure_is_from": "the Materials Project"}, {"formula": "N2", "space_group": "P4_2/mnm", "share_of_atoms": 0.054, "formation_energy_eV_per_atom": -0.047, "structure_is_from": "the Materials Project"}], "energy_above_that_mixture_meV_per_atom": 212}, "measured": ["Measured at 298 K: a = 9.461 Å, b = 10.001 Å, c = 8.404 Å and β = 93.03° (Cai et al., Acta Crystallographica E, 2004; COD 2204722). The relaxed volume is 4.5% smaller. In the measured cell, the relaxed fractional coordinates put every atom but H within 0.10 Å of its measured place, and every H within 0.31 Å. A measured place of H is often rough, above all where it was found with X-rays, which hardly see H and put it too near the atom that it is bonded to.", "Measured: volume 10.73 Å³/atom (298 K, diffraction)."], "notes_on_the_results": {"notes": ["DFT reaches this structure both by itself and after a learned potential has taken the relaxation's first steps. No distortion of lower symmetry was looked for, except any that an order of spins or orbitals brings, so the crystal may be unstable against one.", "The lowest orders that were compared lie within 1 meV per magnetic atom of each other, so in this method the crystal would order only below about 10 K, if at all, unless other pairs of spins couple more strongly.", "The strongest bonds, judged by their lengths, form separate CuC₆N₈H₁₂S₂Cl₂ and H₂O groups, and the shortest contact between those is O–H at 1.61 Å. Between atoms other than H it is O–N at 2.67 Å.", "The relaxed crystal is itself among the listed phases, and the Materials Project or the COD lists a sample in its space group.", "The magnetic order is undecided, since the lowest states are too close to rank with confidence.", "The band gap runs from the top of the valence bands at Γ in the majority spin to the bottom of the conduction bands at a point near k = (0.07, 0, −0.32) in the other. At their nearest, the two edges' k-points lie 0.24 Å⁻¹ apart. The least direct gap within one spin lies at the zone-boundary point k = (0.5, 0, 0). Here k is in the reciprocal axes of the conventional cell."]}, "run_times": {"relaxation_and_ground_state": ["The learned potential PET-MAD, first guess at the structure, which DFT may not use (74 atoms): 28 s on 4 vCPUs (AMD EPYC).", "r²SCAN+rVV10 single point, 10 runs: from 5 s (74 atoms, 8 k-points, light settings) to 44 s (74 atoms, 16 k-points, spin-polarised) on 16 vCPUs, summing to 3.5 min.", "r²SCAN+rVV10 relaxation, 5 runs (spin-polarised): from 23 s (74 atoms, 54 k-points, 2 steps) to 97 s (74 atoms, 16 k-points, 12 steps) on 16 vCPUs, summing to 4.4 min.", "r²SCAN+rVV10 single point with band energies, 2 runs (74 atoms, 48 k-points, spin-polarised): 98 s (bands at 30 k-points) and 2.0 min (bands at 61 k-points) on 16 vCPUs (Intel Xeon).", "Together these used 3.1 vCPU-hours."]}}